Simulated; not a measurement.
{"series": "Exchange of H in GaH3 with a co-reactant, in the gas", "what_changes": "the co-reactant", "about": "These values are gathered from the members' own records, and the series may have further members that aren't given here. A pair of members is compared in the methods that have both. The methods disagree on it if two put it in opposite orders, each by more than any stated margin, and it's otherwise too close to tell if one is within that margin. Signs are counted likewise. A percentage is null where the mean size is within the margin. Agreement between methods doesn't show that they're right.", "quantities": [{"quantity": "the reaction's enthalpy at 298 K, in kJ/mol", "methods_and_checks": ["Single points, in Gaussian bases, on PBE0-D3(BJ) structures, with shared vibrational and spin–orbit terms. CCSD(T) is in a triple-zeta basis, with MP2's correction to quadruple zeta. A member may never have been made. The check that follows covers only the members that are marked as within it. On 30 measured exchange enthalpies (nearly all the mean, per ligand, of replacing all of a centre's halides, methyls or hydrides with HF or water), ωB97M-V is off by a mean of 5 kJ/mol (11%), and passes the marks that were set beforehand."], "members": [{"member": "HF, which leaves F on the centre and gives H–H", "note": "It's within the check.", "ωB97M-V": -83.8, "PBE0-D3(BJ)": -79.1, "r²SCAN-D4": -93.3, "ωB97M(2)": -86.3, "CCSD(T)": -83.4}, {"member": "NH3, which leaves NH2 on the centre and gives H–H", "ωB97M-V": -38.4, "PBE0-D3(BJ)": -36.8, "r²SCAN-D4": -45.7, "ωB97M(2)": -42.6, "CCSD(T)": -45.5}, {"member": "H2O, which leaves OH on the centre and gives H–H", "ωB97M-V": -51.5, "PBE0-D3(BJ)": -48.5, "r²SCAN-D4": -61.1, "ωB97M(2)": -56.5, "CCSD(T)": -57.0}, {"member": "H2S, which leaves SH on the centre and gives H–H", "ωB97M-V": -81.4, "PBE0-D3(BJ)": -85.8, "r²SCAN-D4": -91.9, "ωB97M(2)": -84.6, "CCSD(T)": -86.6}], "agreement": {"margin": 4.0, "all methods": {"on_each_member's_sign": {"agree": 4, "disagree": 0}, "on_each_pair's_order": {"agree": 5, "disagree": 0, "too_close_to_tell": 1}}, "PBE0-D3(BJ) against ωB97M-V": {"on_each_member's_sign": {"agree": 4, "disagree": 0}, "on_each_pair's_order": {"agree": 5, "disagree": 0, "too_close_to_tell": 1}, "mean_difference": 1.23, "mean_absolute_difference_as_percent_of_the_mean_size": 5.4, "mean_absolute_difference_in_changes_between_members_as_percent_of_their_mean_size": 17.3}, "r²SCAN-D4 against ωB97M-V": {"on_each_member's_sign": {"agree": 4, "disagree": 0}, "on_each_pair's_order": {"agree": 5, "disagree": 0, "too_close_to_tell": 1}, "mean_difference": -9.23, "mean_absolute_difference_as_percent_of_the_mean_size": 14.5, "mean_absolute_difference_in_changes_between_members_as_percent_of_their_mean_size": 5.8}, "ωB97M(2) against ωB97M-V": {"on_each_member's_sign": {"agree": 4, "disagree": 0}, "on_each_pair's_order": {"agree": 5, "disagree": 0, "too_close_to_tell": 1}, "mean_difference": -3.72, "mean_absolute_difference_as_percent_of_the_mean_size": 5.8, "mean_absolute_difference_in_changes_between_members_as_percent_of_their_mean_size": 5.1}, "CCSD(T) against ωB97M-V": {"on_each_member's_sign": {"agree": 4, "disagree": 0}, "on_each_pair's_order": {"agree": 5, "disagree": 0, "too_close_to_tell": 1}, "mean_difference": -4.35, "mean_absolute_difference_as_percent_of_the_mean_size": 7.1, "mean_absolute_difference_in_changes_between_members_as_percent_of_their_mean_size": 13.7}}}, {"quantity": "the saddle point's enthalpy over the separate reactants at 298 K, in kJ/mol", "methods_and_checks": ["Single points, in Gaussian bases, on PBE0-D3(BJ) structures, with shared vibrational and spin–orbit terms. CCSD(T) is in a triple-zeta basis, with MP2's correction to quadruple zeta. A member may never have been made. The check that follows covers only the members that are marked as within it. A check on 9 measured activation energies (of β-hydride elimination from alkyls of B, Al and Ga, and of the decay of SiH4, Si2H6 and GeH4) missed its marks, as only 5 gave a saddle in PBE0. With ωB97M-V added for such saddles, 9 of the same cases give one, and ωB97M-V is off by a mean of 10 kJ/mol (6.3%), and most on Si2H6, whose saddle lies under its products. Its changes between like molecules are 83% off, and too few are clear for a verdict. Any complex of the two reactants isn't calculated here. Where a Lewis acid meets a base such as NH3 or H2O, the barrier from their complex can be higher by 100 kJ/mol or more."], "members": [{"member": "HF, which leaves F on the centre and gives H–H", "ωB97M-V": 17.2, "PBE0-D3(BJ)": 9.5, "r²SCAN-D4": -5.5, "ωB97M(2)": 18.7, "CCSD(T)": 23.6}, {"member": "NH3, which leaves NH2 on the centre and gives H–H", "ωB97M-V": 66.0, "PBE0-D3(BJ)": 51.6, "r²SCAN-D4": 43.5, "ωB97M(2)": 65.1, "CCSD(T)": 63.9}, {"member": "H2O, which leaves OH on the centre and gives H–H", "ωB97M-V": 47.1, "PBE0-D3(BJ)": 36.2, "r²SCAN-D4": 23.2, "ωB97M(2)": 46.0, "CCSD(T)": 47.1}, {"member": "H2S, which leaves SH on the centre and gives H–H", "ωB97M-V": 38.0, "PBE0-D3(BJ)": 13.6, "r²SCAN-D4": 5.3, "ωB97M(2)": 38.2, "CCSD(T)": 35.9}], "agreement": {"margin": 4.0, "all methods": {"on_each_member's_sign": {"agree": 3, "disagree": 1}, "on_each_pair's_order": {"agree": 6, "disagree": 0}}, "PBE0-D3(BJ) against ωB97M-V": {"on_each_member's_sign": {"agree": 4, "disagree": 0}, "on_each_pair's_order": {"agree": 6, "disagree": 0}, "mean_difference": -14.3, "mean_absolute_difference_as_percent_of_the_mean_size": 34.1, "mean_absolute_difference_in_changes_between_members_as_percent_of_their_mean_size": 34.5}, "r²SCAN-D4 against ωB97M-V": {"on_each_member's_sign": {"agree": 3, "disagree": 1}, "on_each_pair's_order": {"agree": 6, "disagree": 0}, "mean_difference": -25.5, "mean_absolute_difference_as_percent_of_the_mean_size": 60.5, "mean_absolute_difference_in_changes_between_members_as_percent_of_their_mean_size": 20.5}, "ωB97M(2) against ωB97M-V": {"on_each_member's_sign": {"agree": 4, "disagree": 0}, "on_each_pair's_order": {"agree": 6, "disagree": 0}, "mean_difference": -0.075, "mean_absolute_difference_as_percent_of_the_mean_size": 2.2, "mean_absolute_difference_in_changes_between_members_as_percent_of_their_mean_size": 5.7}, "CCSD(T) against ωB97M-V": {"on_each_member's_sign": {"agree": 4, "disagree": 0}, "on_each_pair's_order": {"agree": 6, "disagree": 0}, "mean_difference": 0.55, "mean_absolute_difference_as_percent_of_the_mean_size": 6.3, "mean_absolute_difference_in_changes_between_members_as_percent_of_their_mean_size": 17.7}}}]}